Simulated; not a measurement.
{"formula": "Hf8C3N3S2", "space_group": "P-3m1", "property": "optical response and colour of a metal", "method": {"name": "r²SCAN", "program": "dft", "known_error": "In our tests on 21 metals, its reflectance near 633 nm missed the measured one by 4 percentage points in the median, but by 19 to 28 in copper, TiN and AuAl₂, and in an earlier test by 38 in VN."}, "notes": ["The spectrum is that of independent particles, without local fields or spin–orbit coupling. The free electrons' damping isn't calculated, but taken as 0.1 eV. The transitions between bands are smeared by 0.1 eV, and their lifetimes, which would smooth peaks and dips, are left out.", "A reflectance is a flat surface's at normal incidence, and the colour is that of its mirror reflection in daylight. They and ε are means over polarisations. The film is free-standing and has that mean ε, and the sunlight is AM1.5G. The sphere is far smaller than the wavelength, and a value for a range is a mean over photon energy. The dip is the lowest clear local minimum from 390 to 750 nm, and its place is only rough.", "The lowest plasmon is taken as the first energy at which ε₁ rises through zero with an ε₂ under 2, or under 5 if that zero is sharp. The strongest peak of energy loss can lie far higher. Over 8 eV ε₁ often grazes zero, so the plasmon can be many eV wide, and another zero could have counted. Its energy hasn't been tested against measurement."], "structure": {"cell": {"a": 3.3, "c": 22.538}, "sites": [["Hf", "2c", 0, 0, 0.1713], ["Hf", "2c", 0, 0, 0.3335], ["Hf", "2d", "1/3", "2/3", 0.0572], ["Hf", "2d", "1/3", "2/3", 0.4409], ["C", "1a", 0, 0, 0], ["C", "2d", "1/3", "2/3", 0.8795], ["N", "1b", 0, 0, 0.5], ["N", "2d", "1/3", "2/3", 0.6112], ["S", "2d", "1/3", "2/3", 0.2539]], "relaxed_in": "r²SCAN", "starting_structure": "a calculated one from the Open Quantum Materials Database"}, "values": {"unscreened_plasma_energy_of_free_electrons_eV": 3.11, "least_unscreened_plasma_energy_over_polarisations_eV": 2.57, "polarisation_of_plasmon_and_onset": "across c", "lowest_plasmon_eV": 22.03, "interband_onset_eV": null, "reflectance_percent": {"450 nm": 47, "550 nm": 59, "633 nm": 63, "650 nm": 64}, "permittivity_at_633_nm": {"ε1": -6.7, "ε2": 18}, "dip_in_reflectance": {"wavelength_nm": 420, "reflectance_percent": 34}, "interband_ε2": {"0.5 eV": 62, "0.75 eV": 46, "1 eV": 39, "1.25 eV": 40, "1.5 eV": 32, "2 eV": 18, "3 eV": 6.4, "5 eV": 6.8}, "plasmonic_quality_−ε1/ε2_at_633_nm": 0.36, "colour_CIELAB": {"L*": 81, "a*": -3, "b*": 12, "C*": 12}, "sunlight_absorbed_by_an_opaque_piece_percent": 40, "daylight_through_a_10_nm_film_percent": 27, "width_of_hyperbolic_range_eV": 0.0, "absorption_of_a_small_sphere_in_water_um2_per_um3": {"400 to 700 nm": 24, "700 to 1350 nm": 4.0}, "mean_interband_ε2_from_800_to_2500_nm": 43}, "ground_state": {"method": "r²SCAN", "program": "dft", "energy_above_hull_meV_per_atom": 100, "magnetic_order": "none"}, "notes_on_the_results": {"notes": ["The free electrons' plasma energy is 3.11 eV (3.3 across c and 2.6 along c). The plasmon is given for light polarised across c, where the crystal conducts best. That polarisation's ε₁ first rises through zero at 0.85 eV, but with an ε₂ of 43 that is too damped to count as a plasmon. The lowest zero that is sharp, or has little loss, is the plasmon at 22.03 eV.", "Up to 8 eV, the mean ε₂ of the transitions between bands has a local peak of 9.8 at 3.2 eV. For light polarised across c, the ε₂ of the transitions between bands is already over 1 at 0.3 eV, the lowest energy that is looked at, so no onset is given. A clear window, in which it stays under 1 just above the plasmon, is looked for only where the plasmon lies under 5 eV.", "At 633 nm, depending on the polarisation, it reflects 65% across c and 59% along c, a contrast of 6 points.", "Between 0.5 and 5 eV, a small sphere of it in water absorbs with its most prominent peak at 3.43 eV, where its cross-section for each volume is 49 μm² per μm³ and ε is −0.66 + 5.9i. The sphere's plasmon needs ε₁ near −3.5 and a small ε₂.", "From 1.15 eV to 1.92 eV, ε₁ is negative for one polarisation and positive for another, and that is the widest of several such stretches. But to count as hyperbolic it has to be larger in size than ε₂ in both, and no such range is 0.05 eV wide. Within that stretch it comes nearest at 1.44 eV, where ε is −13 + 36i across c and 8.0 + 30i along c."]}, "run_times": {"this_property": ["r²SCAN single point with independent-particle optics (16 atoms, 338 k-points, 232 bands, k·p interpolation between the k-points): 6.6 min on 4 vCPUs (Intel Xeon)."]}}